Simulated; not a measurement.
{"formula": "C14H16CuN6S2", "space_group": "Cmc2_1", "property": "surface energy and band edges", "of": {"face": "(0 1 0)", "termination": "N, with 2 H at 0.82 Å beneath it as cut"}, "method": {"name": "r²SCAN+rVV10 on a slab, with HSE06 for the band edges that are marked so", "program": "dft", "known_error": "Magnets with a gap are untested, and on ten faces of other crystals ionisation energies were on average 0.8 eV too low in r²SCAN and 0.4 eV off in HSE06, and up to 1.7 and 1.1 too low."}, "notes": ["The slab was started in the crystal's magnetic order, and no other was tried at the face.", "The band edges are the crystal's own, and leave out the face's states in the gap.", "Layers, chains or molecules can stay where the learned potential left them, with forces under the limit, so the outer atoms' moves are unsure.", "The moments are sizes, for each element's outermost atoms, however deep those lie. Each is within a sphere whose radius is about 0.4 of its atom's shortest bond, so a change in that bond at the face changes the value by that alone.", "The cut isn't flat, but goes round some atoms.", "The cut breaks 1.7 C–N (1.18 Å) bonds per nm², for the two new faces together.", "The slab's atoms weren't shaken in DFT, so any distortion that orders the orbitals at the face may have been missed. In our tests with a U on six faces whose ions have a choice of orbitals, shaking lowered two surface energies, by 12 and 23%.", "The slab is bare and stoichiometric. A learned potential (PET-OMat) chose its cut and starting positions, from which r²SCAN+rVV10 relaxed it, with its middle held. A reconstruction may have been missed.", "The remaining notes are on the crystal's structure and ground state.", "Without a U, the gap in r²SCAN+rVV10 of a compound with moments on an open d shell can be several times too narrow.", "r²SCAN+rVV10 can choose the wrong magnetic order, or give one to a crystal that really has none."], "caution": "Some of these results are doubtful; see the notes after them.", "structure": {"cell": {"a": 17.821, "b": 14.154, "c": 6.515}, "sites": [["Cu", "4a", 0, 0.1286, 0.0018], ["C", "4a", 0, 0.0816, 0.4944], ["C", "4a", 0, 0.3297, 0.8147], ["C", "8b", 0.12, 0.3597, 0.2045], ["C", "8b", 0.1449, 0.1603, 0.8036], ["C", "8b", 0.157, 0.0864, 0.1169], ["C", "8b", 0.2211, 0.1578, 0.7696], ["C", "8b", 0.2337, 0.083, 0.0989], ["C", "8b", 0.2314, 0.3826, 0.419], ["N", "4a", 0, -0.006, 0.0701], ["N", "4a", 0, 0.258, 0.9049], ["N", "8b", 0.1121, 0.1244, 0.9722], ["N", "8b", 0.1571, 0.3905, 0.3899], ["H", "8b", 0.0605, 0.3737, 0.2212], ["H", "8b", 0.1078, 0.1917, 0.6909], ["H", "8b", 0.1275, 0.2842, 0.1771], ["H", "8b", 0.1238, 0.413, 0.5064], ["H", "8b", 0.1289, 0.0577, 0.2508], ["H", "8b", 0.1404, 0.3988, 0.0702], ["H", "8b", 0.2329, 0.4482, 0.7204], ["H", "8b", 0.2432, 0.1868, 0.6283], ["S", "4a", 0, 0.186, 0.3944], ["S", "4a", 0, 0.4294, 0.6918]], "relaxed_in": "r²SCAN+rVV10", "starting_structure": "a measured one from the Crystallography Open Database", "slab": {"atoms": 234, "thickness_A": 21.2, "surface_cell": {"a": 6.51, "b": 17.82, "gamma": 90.0}}}, "values": {"surface_energy_J_per_m2": 0.14, "ionisation_energy_eV": 5.8, "electron_affinity_eV": 4.4, "ionisation_energy_hse06_eV": 6.48, "electron_affinity_hse06_eV": 3.32, "gap_at_face_eV": 1.07, "empty_surface_states_below_conduction_bottom_eV": 0.33, "tensile_surface_stress_averaged_over_directions_N_per_m": 0.2, "outer_atoms_move_out_from_slab_middle_A": {"N": -1.45}, "moment_within_spheres_of_topmost_atoms_μB": {"Cu": 0.65}, "their_moment_within_spheres_in_the_crystal_μB": {"Cu": 0.65}}, "ground_state": {"method": "r²SCAN+rVV10", "program": "dft", "energy_above_hull_meV_per_atom": 197, "magnetic_order": "ferromagnetic", "kind_of_order_is_decided_in_this_method": false}, "notes_on_the_results": {"notes": ["Relaxing forms new C–N bonds of 1.18 Å in place of severed ones.", "It moves S atoms by up to 3.3 Å, so the values are of a face that has rearranged, and may no longer end as it was cut.", "The remaining notes are on the crystal's structure and ground state.", "The magnetic order is undecided, since the lowest states are too close to rank with confidence."]}, "run_times": {"this_property": ["The learned potential PET-OMat, first guess at the structure, which DFT may not use (78 atoms): 51 s on 4 vCPUs (AMD EPYC).", "The learned potential PET-OMat, screening and relaxations of candidate slabs, 7 runs: from 12 s (at most 96 atoms) to 14 min (at most 200 atoms, 1 face) on 16 vCPUs, summing to 41 min.", "r²SCAN+rVV10 single point, 16 runs (spin-polarised): from 24 s (78 atoms, 4 k-points, cell with vacuum) to 9.4 min (234 atoms, 10 k-points, cell with vacuum) on 16 vCPUs, summing to 27 min.", "r²SCAN+rVV10 relaxation in a fixed cell, 6 runs (spin-polarised, cell with vacuum): from 1.7 min (78 atoms, 6 k-points, 12 steps) to 14 min (234 atoms, 8 k-points, 18 steps) on 16 vCPUs, summing to 28 min.", "r²SCAN+rVV10 single point with band energies, 4 runs (spin-polarised): from 18 s (78 atoms, 12 k-points, bands at 1 k-point) to 8.4 min (234 atoms, 10 k-points, bands at 14 k-points, cell with vacuum) on 16 vCPUs, summing to 19 min.", "HSE06 single point with band energies (78 atoms, 12 k-points, bands at 1 k-point, spin-polarised): 68 s on 32 vCPUs (AMD EPYC).", "HSE06 single point, 3 runs (spin-polarised, cell with vacuum): from 2.5 min (78 atoms, 4 k-points) to 7.6 min (156 atoms, 3 k-points) on 16 vCPUs (AMD EPYC), summing to 13 min.", "Together these used 35 vCPU-hours.", "These runs were for 5 cuts of its faces together."]}}